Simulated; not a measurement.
{"formula": "CoIr3", "space_group": "Pm-3m", "property": "relaxed structure and formation energy", "method": {"name": "r²SCAN", "program": "our DFT code", "known_error": "On magnetic metals in our tests, it missed measured formation enthalpies by 0.08 eV per atom and volumes by 2% on average. Its competing phases and elements may have used any of our builds. Put on one zero, their energies agreed within 0.13 meV per atom in nine of ten, but about one magnetic run in fifty ended in another state."}, "notes": ["A learned potential took the relaxation's first steps, and DFT finished it. No distortion of lower symmetry was looked for, except any that an order of spins or orbitals brings, so the crystal may be unstable against one.", "The values with spin–orbit coupling rest on a further run, with no atom moved and the spins started along c. All the others leave it out. In our tests on six compounds, our DFT code and VASP differed by 0.01 eV per atom on average in the coupling's effect on the formation energy.", "The hull is built from a list of measured and predicted phases of these elements, in the same method. Most of those were relaxed by a learned potential and then loosely by DFT, which in a few left the potential's cell as it was.", "In our tests the cohesive energies of 22 transition metals missed by 0.4 eV per atom on average, and a compound carries its elements' errors in proportion.", "The states at the Fermi level are averaged over about 0.1 eV.", "The formation energy is relative to ferromagnetic fcc Co (lower in r²SCAN than its usual form) and fcc Ir.", "r²SCAN puts the magnetic metals Cr, Fe and Co too low in energy beside many of their compounds, so one that has been made can seem unstable, most of all where that element is among its competing phases. In our tests, the formation energies of CoSb, Co₂P, Zr₂Co, HfCo₂, FeGe, FeSi and Cr₃Si lay about 0.1 to 0.2 eV per atom above measured ones, but those of Pt's alloys with Cr or Fe (CrPt₃, FePt, FePt₃ and Fe₃Pt) lay about as far below.", "r²SCAN can give a metal moments that are too large, or that the real one lacks, and can choose the wrong order."], "caution": "Some of these results are doubtful; see the notes after them.", "values": {"formation_energy_eV_per_atom": 0.042, "energy_above_hull_meV_per_atom": 42, "cohesive_energy_eV_per_atom": 6.48, "band_gap_eV": 0.0, "states_at_fermi_level_per_eV_per_atom": 0.9, "unenhanced_sommerfeld_coefficient_mJ_per_K2_per_mol_of_atoms": 2.13, "density_g_per_cm3": 19.49, "volume_Å3_per_atom": 13.54, "magnetic_order": "antiferromagnetic", "kind_of_order_is_decided_in_this_method": true, "net_moment_μB_per_formula_unit": 0.0, "formation_energy_with_spin_orbit_eV_per_atom": 0.032, "band_gap_with_spin_orbit_eV": 0.0, "states_at_fermi_level_with_spin_orbit_per_eV_per_atom": 0.93, "dimensions_of_bonding": 3, "is_polar": false, "nearest_neighbours_Å": {"Co–Ir": 2.68}, "neighbours": {"Co": "12 Ir at 2.68 Å [cuboctahedron]", "Ir": "4 Co at 2.68 Å and 8 Ir at 2.68 Å [cuboctahedron]"}, "shortest_distances_of_other_pairs_Å": {"Co–Co": 3.78}, "lowest_mixture_of_other_formulas": [{"formula": "Ir", "share_of_atoms": 0.75}, {"formula": "Co", "share_of_atoms": 0.25}], "energy_above_that_mixture_meV_per_atom": 42}, "structure": {"cell": {"a": 3.783}, "sites": [["Co", "1a", 0, 0, 0], ["Ir", "3c", 0, 0.5, 0.5]], "relaxed_in": "r²SCAN", "before_relaxation": {"source": "a calculated one from the Alexandria database", "space_group": "Pm-3m", "cell": {"a": 3.792}, "sites": [["Co", "1a", 0, 0, 0], ["Ir", "3c", 0, 0.5, 0.5]]}}, "notes_on_the_results": {"notes": ["Another structure of this formula, one built by analogy with a form of NiIr₃, in space group I4/mmm, lies 39 meV per atom below the crystal. That structure has a formation energy of 0.003 eV per atom and 13.6 Å³ per atom, and is listed with 4 atoms in its primitive cell. On its own mesh of k-points, that structure's gap is zero in r²SCAN.", "The relaxed crystal is itself among the listed phases, one built by analogy with a form of FeIr₃.", "In its magnetic order, a distortion strains the crystal by up to 0.3%, which is averaged out in the structure that is given."]}, "run_times": {"relaxation_and_ground_state": ["The learned potential PET-OMat, first guess at the structure, which DFT may not use (4 atoms): 9 s on 4 vCPUs (Intel Xeon).", "Our DFT code, r²SCAN single point, 9 runs: from 4 s (4 atoms, 864 k-points, light settings) to 29 s (8 atoms, 784 k-points, spin-polarised) on 4 vCPUs, summing to 1.8 min.", "Our DFT code, r²SCAN relaxation (4 atoms, 686 k-points, spin-polarised, 5 steps): 13 s on 4 vCPUs (Intel Xeon).", "Our DFT code, r²SCAN relaxation, 2 runs (spin-polarised, 4 steps): 7 s (4 atoms, 4,000 k-points) and 11 s (8 atoms, 350 k-points) on 16 vCPUs (Intel Xeon).", "Our DFT code, r²SCAN single point with band energies (8 atoms, 784 k-points, bands at 184 k-points, spin-polarised): 26 s on 16 vCPUs (Intel Xeon).", "Our DFT code, r²SCAN single point with density of states (8 atoms, 250 k-points, 2,000-point k-mesh for the density of states, spin-polarised): 8 s on 16 vCPUs (AMD EPYC).", "Our DFT code, r²SCAN+SOC single point with density of states (8 atoms, 250 k-points, 2,000-point k-mesh for the density of states): 69 s on 16 vCPUs (Intel Xeon).", "Together these used 41 vCPU-minutes."]}}